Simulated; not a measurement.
{"fragment": "BF2", "formula": "BF2", "face": "Ir(100)", "about": "Part of a network of reactions for the thermal atomic layer deposition of Ir on itself. The slab was cut from the crystal at rev-vdW-DF2's lattice (a = 3.859 Å), and is 7.7 Å thick, with its lowest 60% of atoms held. In rev-vdW-DF2 its surface energy is 22% above that of the lowest face that was tried, (111). In rev-vdW-DF2's tests of this slab with Cl, CO and an adatom, a finer k-mesh than the energies' moved an energy of adsorption by up to 0.009 eV (0.5%), a wider cell (where the site was the same) by 0.02 eV (0.9%), and more held layers by 0.06 eV (3.3%), where the percentages are of those energies' mean size. This face is as it was cut. A real clean Ir(100) takes on a denser, nearly hexagonal top layer, which many adsorbates undo, and which wasn't calculated.", "method": "Plane-wave PAW DFT. rev-vdW-DF2 made the structures and vibrations, from starts that learned potentials proposed, and r²SCAN+rVV10, optB88-vdW and RPBE are single points on those structures. optB88-vdW is close kin to rev-vdW-DF2, so their agreement shows little, and RPBE has no dispersion, so it binds large fragments too weakly. A star marks what is adsorbed. Each fragment is alone in its cell on a clean face, where a film that grows is crowded and rough. Energies are electronic, with no zero-point energy unless they say so. The slab is Ir80, with its lowest 48 atoms held, in a cell of 1.19 nm² by 22.5 Å, with a dipole correction. Its k-mesh is 2×2 shifted for structures and 3×3 shifted for energies, which are extrapolated from a Gaussian smearing of 0.2 eV. Each energy had a search for lower electronic states. rev-vdW-DF2's also tested for a magnet, and the other methods have spin only where it found one. Free molecules and solids were relaxed in rev-vdW-DF2 too, in cells and meshes of their own, and each method has one cutoff for them and the slab. Atoms count as bonded within 1.22 times the sum of their covalent radii plus 0.1 Å, and hollows of different stacking aren't told apart. Wavenumbers are with the slab held still, so by the reduced mass the stretch of a bond to one of its atoms is too low, by up to about half where that atom is much the lighter.", "search": "The learned potential PET-MAD relaxed 112 starts, which were made by docking it at random sites. It then tried 64 changes to the lowest. Another learned potential relaxed 144 more starts. DFT relaxed 5 of the proposed structures.", "known_errors": ["Against 9 binding energies of H, O and small molecules on Ru, Rh and Ir, derived from measurements, the mean absolute error was 0.33 eV (29% of the mean size) in rev-vdW-DF2, 0.49 (43%) in r²SCAN+rVV10, 0.33 (29%) in optB88-vdW and 0.29 (25%) in RPBE. In rev-vdW-DF2, all of them were too strong. RPBE's error is mostly that of NH₃ and two alkanes, which it binds too weakly or not at all. In rev-vdW-DF2, 7 differences between them of over 0.2 eV (0.61 on average) were 25% off, and 100% had the right sign. So rev-vdW-DF2 missed our pass mark (0.2 eV and 25%, with differences under 50% off and 85% right in sign). Trends between faces are barely tested. No measured case had a halogen, a precursor or a large ligand, or was on Mo or a compound.", "A random 75 early fragments were searched again, about three times as hard and from another seed. In rev-vdW-DF2 that found a state over 0.1 eV lower (3% of a mean formation energy) in 6 of them, by at most 0.8 eV. The larger ones among them had had about 50 to 65 starts on PET-MAD, where later ones have 112."], "formation_energy_eV": {"reaction": "2 HF(g) + BH3(g) → BF2* + 2.5 H2(g)", "rev-vdW-DF2": -3.88, "r²SCAN+rVV10": -4.14, "optB88-vdW": -3.93, "RPBE": -3.24, "range": "0.90 eV, 24% of their mean size (0.26 eV without RPBE)", "signs": "agree"}, "in_rev-vdW-DF2": {"bonded": "B to 1 Ir", "bonds_to_the_slab_Å": {"B2–Ir(s)": [2.08]}, "own_bonds_Å": {"F1–B2": 1.34, "B2–F3": 1.34}, "bader_charge_e": 0.08, "bader_charges_e": {"F1": -0.83, "B2": 1.75, "F3": -0.83}, "work_function_eV": {"clean": 5.81, "with_it": 6.06}, "d_band_centre_of_the_bonded_atoms_when_clean_eV": -2.02, "largest_move_of_a_slab_atom_Å": 0.04, "wavenumbers_cm-1": "19 39 44 216 250 462 566 1099 1255", "structure_Å": "F1 0.00 0.00 2.84; B2 0.00 -1.13 2.12; F3 0.00 -2.26 2.84; Ir(s) 0.01 -1.13 0.04"}, "run_times": ["a search for a fragment's poses with the learned potential PET-MAD (83 atoms): 339 s on 16 vCPUs (Intel Xeon).", "relaxations with a learned potential, and not DFT (83 atoms): 15 s on one shared H100.", "rev-vdW-DF2 relaxation of a slab, 6 runs (80 to 83 atoms): 58 to 264 s each on 16 vCPUs (AMD EPYC, Intel Xeon).", "rev-vdW-DF2 single point on a slab, with a search for lower electronic states, 3 runs (80 to 83 atoms): 42 to 549 s each on 16 vCPUs (AMD EPYC).", "r²SCAN+rVV10 single point on a slab, with a search for lower electronic states, 2 runs (80 to 83 atoms): 184 to 199 s each on 16 vCPUs (AMD EPYC, Intel Xeon).", "optB88-vdW single point on a slab, with a search for lower electronic states, 2 runs (80 to 83 atoms): 99 to 109 s each on 16 vCPUs (Intel Xeon).", "RPBE single point on a slab, with a search for lower electronic states, 2 runs (80 to 83 atoms): 83 to 84 s each on 16 vCPUs (AMD EPYC, Intel Xeon).", "rev-vdW-DF2 force constants of an adsorbate by finite differences in the DFT code (83 atoms): 742 s on 16 vCPUs (Intel Xeon)."]}